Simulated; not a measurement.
{"formula": "Al2O3", "space_group": "Pna2_1", "property": "point defect", "of": {"defect": "Al vacancy", "site": ["Al", "4a", 0.177, 0.3476, 0.2007]}, "method": {"name": "HSE06 supercell at one k-point, with the atoms held where r²SCAN left them after a search in PBEsol, and corrected for its size", "program": "VASP 6.6.1, with our DFT code for the band gap and the permittivities, and pydefect 0.10.1 for the correction", "known_error": "This sort of defect wasn't checked systematically, but donors' levels deeper than 0.1 eV were 0.3 eV from measured ones on average, and anion vacancies' 0.5 eV; it binds localised holes less deeply than our study in r²SCAN, by up to 2 eV in the widest gaps."}, "notes": ["VASP then ran HSE06 on six of the defect's structures and on the perfect cell, with the atoms held. Those are the states that were stable in r²SCAN or might become so, and the hybrid hasn't tested any other charge. The valence-band top is the perfect cell's highest level, moved by r²SCAN's step from its k-point to the true top, and the gap of 7.0 eV is HSE06's by our DFT code.", "At a charge of −1 or above, the vacancy's holes can bond the anions around it in many ways. So further starting structures brought those anions together, or moved one towards the empty site. The most promising new structures, if any, were also relaxed in r²SCAN, and count where it finds them clearly lower. A still lower one isn't ruled out.", "Only the nearest neighbours are listed, so longer bonds may be left out.", "The remaining notes are on the crystal's structure and ground state.", "A real form can lie above another if it is made at high pressure or temperature. DFT can also misrank two forms, as r²SCAN puts rutile above anatase, and hcp Co above bcc.", "The gap in r²SCAN is typically 20 to 30% too narrow, by our tests."], "caution": "Some of these results are doubtful; see the notes after them.", "structure": {"cell": {"a": 4.837, "b": 8.312, "c": 8.937}, "sites": [["Al", "4a", 0.1732, 0.0305, 0], ["Al", "4a", 0.1837, 0.66, 0.0098], ["Al", "4a", 0.1861, 0.346, 0.7881], ["Al", "4a", 0.177, 0.3476, 0.2007], ["O", "4a", 0.0204, 0.8243, 0.1288], ["O", "4a", 0.0216, 0.4881, 0.6353], ["O", "4a", 0.0186, 0.1685, 0.1411], ["O", "4a", 0.1567, 0.6686, 0.3742], ["O", "4a", 0.157, 0.999, 0.4054], ["O", "4a", 0.1567, 0.3388, 0.3997]], "relaxed_in": "r²SCAN", "starting_structure": "a measured one from the Crystallography Open Database"}, "values": {"host_band_gap_eV": 7.0, "stable_charges": [2, 1, -2, -3], "transition_levels": [{"charges": "+2/+1", "above_valence_band_eV": 0.78, "below_conduction_band_eV": 6.22}, {"charges": "+1/-2", "above_valence_band_eV": 1.67, "below_conduction_band_eV": 5.33}, {"charges": "-2/-3", "above_valence_band_eV": 1.85, "below_conduction_band_eV": 5.15}]}, "ground_state": {"method": "r²SCAN", "program": "our DFT code", "energy_above_hull_meV_per_atom": 25, "magnetic_order": "none"}, "notes_on_the_results": {"notes": ["Charges from +3 to −3 were calculated, in a supercell of 80 atoms whose images lie 9.6 Å apart. There, at one mean-value k-point, away from Γ, VASP relaxed 64 defect structures with PBEsol, and then, with r²SCAN, the best at each charge that the defect held. A relaxation stops, often at its first step in the second functional, once it is predicted to gain under 4 meV more in the first or 8 meV in the second, and that gain is counted. One that runs out of steps may have up to 50 meV left. The size correction (after Kumagai and Oba) uses a static permittivity of 11.0 to 11.5 by axis. Of three sites it is on the one that is lowest at a charge of −3, by 0.87 and 2.21 eV in PBEsol. Its other charges were started only there, and on another site its levels may differ. Of the four sites that Al has, only three were calculated.", "As the Fermi level rises through the gap, the defect's charge goes from +2 to +1, then −2, then −3. (+2/+1) lies 0.78 eV above the valence-band top and 6.22 eV below the conduction-band bottom. (+1/−2) lies 1.67 eV above the valence-band top and 5.33 eV below the conduction-band bottom. It takes more than one electron at once (negative U), and there the charge 0 lies 0.47 eV higher and −1 lies 0.47 eV higher. (−2/−3) lies 1.85 eV above the valence-band top and 5.15 eV below the conduction-band bottom.", "Counting from the valence-band top, the study from r²SCAN's energies, in the same gap, has (+2/+1) at 1.09 eV; (+1/−2) unsettled at 1.36 eV; (−2/−3) at 2.74 eV. That study's energy at a charge of −2 isn't plain r²SCAN's, whose self-interaction tends to spread a carrier. The trapped hole's energy is taken from its orbital, as calculated in the same structure without that carrier.", "At a charge of −3, one Al atom nearby moves 2.0 Å, to lie between two empty sites, and then has 6 O at 1.85 to 2.13 Å. At a charge of −2, with one unpaired electron and 65% of the atoms' spin on one O, one Al atom nearby moves 2.0 Å, to lie between two empty sites, and then has 6 O at 1.84 to 1.97 Å. At a charge of +1, one O atom nearby moves 1.7 Å, into the empty site, and then has 2 O at 1.47 Å. At a charge of +2, with one unpaired electron and 79% of the atoms' spin on two O, one O atom nearby moves 1.8 Å, into the empty site, and then has 2 O at 1.44 Å.", "At a charge of 0, HSE06 leaves a force of 1.6 eV/Å, net of any in the perfect cell, on an atom of a localised state that misses being stable by 0.47 eV, so that state might gain up to some tenths of an eV by relaxing. With self-interaction taken out, the study in r²SCAN traps a hole 2.74 eV from the valence-band top, at a charge of −2. Methods can differ by half an eV or more on such a carrier, even on one structure.", "In the study in r²SCAN, the last hole at a charge of +2 is bound hardly more deeply, if at all, than one that traps itself in the perfect crystal, which gains 1.28 eV with its self-interaction avoided. So it may belong or pass to the host, and that charge may not be stable. HSE06 often makes so wide a gap too narrow, by a few tenths of an eV or, in the widest, by over 2 eV, so levels may lie further from one edge or both than is given, and one just inside the true gap may be missed.", "The remaining notes are on the crystal's structure and ground state.", "The crystal lies 25 meV per atom above another structure of this formula, a measured one (COD 2300448) in space group R-3c."]}, "run_times": {"this_property": ["Our DFT code, r²SCAN single point (40 atoms, 24 k-points): 17 s on 4 vCPUs (AMD EPYC).", "Our DFT code, HSE06 single point (40 atoms, 16 k-points): 67 s on 16 vCPUs (AMD EPYC).", "Our DFT code, r²SCAN single point with band energies (40 atoms, 54 k-points, bands at 4 k-points): 10 s on 16 vCPUs (AMD EPYC).", "Our DFT code, r²SCAN DFPT Γ-point phonons, permittivity and Born charges with their ground state (40 atoms, 24 k-points, further k-points of its own for the field's response): 94 s on 16 vCPUs (AMD EPYC).", "pydefect, finite-size charge corrections, 83 runs: 2 to 4 s each on 4 vCPUs, summing to 3.1 min.", "Its runs, timed or not, include those on the perfect crystal, and the semilocal search for the defect's structures."]}}